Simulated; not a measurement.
{"film": "amorphous In–Ga–Zn oxide (In:Ga:Zn = 2:1:2)", "defect": "an oxygen vacancy", "method": "Plane-wave PAW DFT in VASP 6.6.1, with the potentials In_d, Ga_d_GW, Zn, O and H, at 450 eV, in a periodic amorphous cell of about 72 metal atoms, made self-consistent at the one k-point (¼, ¼, ¼). Each run begins with a rough one in PBEsol, which in a charged cell gives a BRMIX warning, as it starts from neutral atoms. Every run is a single point at a structure that r²SCAN relaxed in our DFT code, in a cell that a learned potential had quenched. A defect's structure is a minimum from a search about one site. It needn't be the lowest there, nor its charge the stable one. The cell has one defect for about 100 O, and a uniform background cancels any charge. Its O are matched to the perfect film's by the least movement, which also names any vacant site, and a distance from the defect is from the nearest of that site and its H. r²SCAN and LAK are meta-GGAs, and HSE06 is a screened hybrid. A hyperfine coupling, as ESR or ENDOR sees it, is between the cell's one unpaired electron and a nucleus, with the atoms at rest, scalar relativity and no spin–orbit coupling. It has an isotropic (Fermi contact) part and a dipolar one, and its principal values include both. The core's polarisation is included for O, and left out for the metals. The nuclear g-factors are 5.586 for ¹H, −0.758 for ¹⁷O, 1.231 for ¹¹⁵In, 1.344 for ⁶⁹Ga and 0.350 for ⁶⁷Zn, from PySCF's table. An atom's spin is that within its own sphere, so the atoms' spins add up to less than one, and H's small sphere holds only about 37% of a neutral H atom's. The spread is the share of the atoms over which the spin lies, by the participation ratio of their spins' sizes. The pattern's standard deviation is that in field of all the ESR lines together, resolved splittings included, from the couplings of all the cell's In, Ga and H, taken as those isotopes, over all directions, at a g of 2 and in a much greater field. It isn't one line's width, and where one nucleus gives most of it, ESR may see separate lines. In, Ga and Zn count as bonded to O within 2.65, 2.35 and 2.5 Å, and to H within 2.45, 2.2 and 2.25, and H to O within 1.3. Sites with no such form, which can be most of them, give no value. Two sites that lead to one form count once, and a quantity is over those that have it in all its methods.", "film's_making": "The film is modelled by 7 cubic, periodic and stoichiometric cells of 161 atoms, with no surface and no hydrogen of their own. A learned potential cooled each from a melt, at 10 K/ps from 1,900 to 700 K, at no pressure. 1 more of this film's cells was dropped for beginning to crystallise. r²SCAN relaxed the cells to zero pressure, though a cube keeps a shear stress of about 1 GPa, and aged them: it put a vacancy (neutral, and +2) or a proton at each O, or a hydride beside each metal atom, relaxed, undid that and relaxed again, and kept any form that was over 0.04 eV lower with no O–O or metal–metal bond. A wider search can still find lower ones. A sputtered or ALD film isn't made so, and its structure may differ.", "known_errors": "Such a form is almost never the stable one, and many sites have none. Of about 2,100, 99% lay over the mean of the two neighbouring charges in HSE06, and a neutral H atom by 1.7 to 3.2 eV. In eight small radicals in r²SCAN, each element's largest principal values were on average within 3% of those of PySCF with all electrons. In another, whose spin lies in a p orbital of O, r²SCAN's isotropic part there was 50% too large, and HSE06's 4%. At a Zn with spin in its d shell, the core's term that is left out can exceed the isotropic coupling. In six defects' cells in r²SCAN, four k-points moved the largest isotropic coupling by at most 3%, though in three the gap closed, so a larger cell, which wasn't tried, might not hold the electron so. LAK's and HSE06's values are at r²SCAN's structure, and would differ at their own. No second code has repeated a film.", "lab_check": "Against the largest principal values at ten nuclei, of interstitial Zn in ZnSe, H in CaF₂, muonium in MgO and the radicals ZnH, GaO and InO, HSE06's median miss was 5%, with eight within 30%, which passes our bars of 15% and three quarters. r²SCAN's was 5%, and LAK's 6%. But the only Ga and In among them, in GaO and InO, were 46 and 68% too small in HSE06, 30 and 44% in r²SCAN, and 10 and 12% in LAK. We found no measured coupling of a vacancy, or in a film.", "summary_of": "Hyperfine couplings", "density_g/cm³": 6.03, "cells": 7, "the standard deviation of the whole ESR pattern at charge +1, in mT": {"values": 24, "how_many_of_those_are_of_a_form_that": {"lies over another that a wider search found at its site": 5, "is shallow in r²SCAN, and may ionise in a larger cell": 10, "relaxes to another structure in HSE06": 2}, "mean": {"r²SCAN": 138.7, "LAK": 139.4, "HSE06": 150.2}, "standard_deviation": {"r²SCAN": 135.0, "LAK": 140.6, "HSE06": 150.4}, "least": {"r²SCAN": 25.3, "LAK": 17.5, "HSE06": 24.5}, "most": {"r²SCAN": 482.0, "LAK": 492.8, "HSE06": 529.7}}, "¹¹⁵In's isotropic coupling at the metal with the most spin at charge +1, in MHz": {"values": 7, "how_many_of_those_are_of_a_form_that": {"is shallow in r²SCAN, and may ionise in a larger cell": 5}, "mean": {"r²SCAN": 3155, "LAK": 3232, "HSE06": 3481}, "standard_deviation": {"r²SCAN": 924, "LAK": 998, "HSE06": 1043}, "least": {"r²SCAN": 1791, "LAK": 1748, "HSE06": 1999}, "most": {"r²SCAN": 4689, "LAK": 4797, "HSE06": 5157}}, "⁶⁷Zn's isotropic coupling at the metal with the most spin at charge +1, in MHz": {"values": 5, "how_many_of_those_are_of_a_form_that": {"is shallow in r²SCAN, and may ionise in a larger cell": 3, "lies over another that a wider search found at its site": 1}, "mean": {"r²SCAN": 322, "LAK": 332, "HSE06": 329}, "standard_deviation": {"r²SCAN": 74, "LAK": 85, "HSE06": 75}, "least": {"r²SCAN": 226, "LAK": 223, "HSE06": 235}, "most": {"r²SCAN": 408, "LAK": 434, "HSE06": 408}}, "⁶⁹Ga's isotropic coupling at the metal with the most spin at charge +1, in MHz": {"values": 12, "how_many_of_those_are_of_a_form_that": {"lies over another that a wider search found at its site": 4, "is shallow in r²SCAN, and may ionise in a larger cell": 2, "relaxes to another structure in HSE06": 2}, "mean": {"r²SCAN": 1442, "LAK": 1502, "HSE06": 1495}, "standard_deviation": {"r²SCAN": 717, "LAK": 794, "HSE06": 748}, "least": {"r²SCAN": 610, "LAK": 611, "HSE06": 618}, "most": {"r²SCAN": 2706, "LAK": 2907, "HSE06": 2798}}}